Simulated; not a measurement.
{"formula": "Ca11Sb10", "space_group": "I4/mmm", "property": "orbital make-up of the electronic states", "method": {"name": "r²SCAN+rVV10, with Löwdin's projections of the states", "program": "our DFT code", "known_error": "In our tests on 61 crystals, our DFT code and VASP agreed within 0.05 eV on a centre and 1 point on a share nine times in ten, but another choice of orbitals often changes a share by 10 to 60% of itself, and typically moves a centre by 0.1 eV, or by 0.3 for an early metal's d and 0.7 for a metal's p."}, "notes": ["Our DFT code projects the states on free atoms' orbitals, made orthogonal by Löwdin's method, and our own script averages over energy, so counts and shares are approximate.", "A shell's centre is the mean energy of the middle 80% of its filled states, over all its element's atoms, and its marks are the means around their 10% and 90% points. Its count includes its share of the bonds, so a formally empty shell has one too.", "Energies are from the Fermi level, and states are counted down to −17 eV. A shell may have gaps between its marks, so its centre is a mean and needn't be a level. Weight in a distant band can pull a mark far out, and the centre too.", "Densities of states are of both spins, and are converged to about 5%, except beside narrow peaks and in dips. Those at the Fermi level are averaged over about 0.1 eV, so beside a steep edge they take in its tail.", "The rest of the states lies in shells that aren't named, such as most elements' outer s, or in no orbital, as between the atoms. Most metals' empty p shells aren't projected on, so their neighbours' counts and shares take in part of that weight.", "The empty d shell of Ca is projected on for the shares, and not for the counts.", "The d shell of Ca is wide enough to take in part of the neighbours' states, so its weight at the Fermi level can be too high.", "These states are calculated without spin–orbit coupling, which would split Sb 5p.", "The remaining notes are on the crystal's structure and ground state.", "A real form can lie above another if it is made at high pressure or temperature. DFT can also misrank two forms, as r²SCAN puts rutile above anatase, and hcp Co above bcc."], "caution": "The crystal's structure or ground state is in some doubt; see the notes after the results.", "structure": {"cell": {"a": 11.94, "c": 17.297}, "sites": [["Ca", "4e", 0, 0, 0.3359], ["Ca", "8h", 0.1644, 0.1644, 0], ["Ca", "16n", 0, 0.2517, 0.189], ["Ca", "16n", 0, 0.3389, 0.3965], ["Sb", "4d", 0, 0.5, 0.25], ["Sb", "4e", 0, 0, 0.1282], ["Sb", "8h", 0.3752, 0.3752, 0], ["Sb", "8i", 0.3484, 0, 0], ["Sb", "16m", 0.2069, 0.2069, 0.3237]], "relaxed_in": "r²SCAN+rVV10", "starting_structure": "a calculated one from the Materials Project"}, "values": {"filled_shells": {"Sb 5s": {"electrons_per_atom": 1.8, "centre_eV": -8.94, "lower_mark_eV": -10.4, "upper_mark_eV": -6.0}, "Sb 5p": {"electrons_per_atom": 4.5, "centre_eV": -2.11, "lower_mark_eV": -4.1, "upper_mark_eV": -0.8}}, "states_at_the_fermi_level_per_eV_per_atom": 0.25, "mean_states_per_eV_per_atom_in_ranges_from_the_fermi_level": {"−1.5 to 0 eV": 0.56, "−0.3 to 0 eV": 0.33, "0 to 0.3 eV": 0.22, "0 to 1.5 eV": 0.18}, "shares_at_the_fermi_level_percent": {"Sb 5p": 64, "Ca 3d": 23, "Sb 5s": 5, "the rest": 8}, "states_at_the_fermi_level_per_eV_per_atom_of_its_element": {"Ca 3d": 0.11, "Sb 5s": 0.026, "Sb 5p": 0.33}}, "ground_state": {"method": "r²SCAN+rVV10", "program": "our DFT code", "energy_above_hull_meV_per_atom": 11, "magnetic_order": "none"}, "notes_on_the_results": {"notes": ["Within 1.5 eV of the Fermi level the density of states, per eV and atom and averaged over about 0.1 eV, is highest (1.12) at −1.05 eV. It stays above half of that from −2.28 to −0.83 eV, which reaches beyond those 1.5 eV. Within 1.5 eV of the Fermi level it is lowest (0.046) at +0.50 eV.", "The remaining notes are on the crystal's structure and ground state.", "The crystal lies 11 meV per atom above another structure of this formula, one built by analogy with a form of Ba₁₁Sb₁₀, in space group Immm.", "Spin–orbit coupling takes the ground state's density of states at the Fermi level from 0.25 to 0.19 per eV per atom."]}, "run_times": {"this_property": ["Our DFT code, r²SCAN+rVV10 single point with density of states, 2 runs (42 atoms, 4×4×4 k-mesh, 8×8×8 k-mesh for the density of states): 6.9 to 7.2 min each on 16 vCPUs (AMD EPYC).", "Of these, the runs added for the analysis of the shells (methods run: r²SCAN+rVV10) used 1.8 vCPU-hours.", "Of these, the runs added for the analysis of the Fermi level (methods run: r²SCAN+rVV10) used 1.9 vCPU-hours.", "A calculation may also rest on runs that weren't added for it."]}}